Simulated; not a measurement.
{"formula": "KOCN", "space_group": "R3m", "property": "refractive index and optical absorption", "method": {"name": "r²SCAN by independent particles, moved to HSE06's gap, without excitons, local fields, phonons or spin–orbit coupling", "program": "dft", "known_error": "In our tests on 54 crystals with direct gaps over 1.2 eV, it missed the refractive index measured below the gap by 3% on average, while Abbe numbers were about a quarter too high, and absorption near the edge was often only half the measured."}, "notes": ["Local fields, which are strong in a molecule or a molecular ion, would lower the index most along its bonds, and can halve the birefringence, though they hardly changed a carbonate's.", "The remaining notes are on the crystal's structure and ground state.", "The gap in r²SCAN is typically 20 to 30% too narrow, by our tests."], "caution": "The crystal's structure or ground state is in some doubt; see the notes after the results.", "values": {"refractive_index_at_long_wavelengths": 1.48, "electronic_permittivity": 2.2, "refractive_index_at_589_nm": 1.5, "refractive_index_at_589_nm_by_polarisation": {"across c": 1.37, "along c": 1.72}, "birefringence_at_long_wavelengths": 0.329, "birefringence_at_589_nm": 0.347, "abbe_number": 53, "onset_of_direct_absorption_at_1_per_μm_eV": 6.27, "onset_above_band_gap_eV": 0.46, "onset_of_direct_absorption_at_10_per_μm_eV": 8.45, "direct_absorption_at_589_nm_per_μm": 0, "efficiency_of_an_ideal_solar_cell_0.5_μm_thick_by_direct_absorption_percent": 0.0}, "structure": {"cell": {"a": 4.149, "c": 15.941}, "sites": [["K", "3a", 0, 0, 0], ["C", "3a", 0, 0, 0.4977], ["O", "3a", 0, 0, 0.5741], ["N", "3a", 0, 0, 0.4233]], "relaxed_in": "r²SCAN", "starting_structure": "a calculated one from the Open Quantum Materials Database"}, "ground_state": {"method": "r²SCAN", "program": "dft", "energy_above_hull_meV_per_atom": 64, "magnetic_order": "none"}, "notes_on_the_results": {"notes": ["Every transition is moved up by 0.94 eV, which makes the least direct gap 6.05 eV, as in HSE06. The band gap in HSE06 is 5.80 eV, and without phonons nothing is absorbed between the two.", "The transition across r²SCAN's least direct gap, at Γ, is weak: its Kane energy 2|p|²/m is 0.31 eV, as a mean over polarisations (0.47 across c and 0.00 along c). That is summed over the 2 transitions within about 0.03 eV of the lowest. No transition at that point up to 3.0 eV higher has a mean Kane energy of 1 eV.", "Some polarisation reaches 1 per μm at 6.12 eV, and at 7.07 eV all of them do, a spread of 0.95 eV. By axis, it is first reached at 6.12 eV across c and 7.07 eV along c.", "Up to 13 eV, the mean ε₂, smoothed by 0.1 eV, has peaks of 7.1 at 9.3 eV, 1.0 at 10.1 eV and 1.8 at 11.4 eV.", "The onsets share the error of HSE06's gap. In our tests on crystals other than halides to which it gave 4 to 6 eV, HSE06 missed 14 measured band gaps by 0.4 eV on average, nearly always too narrow, and 28 edges of absorption by as much, either way.", "The remaining notes are on the crystal's structure and ground state.", "The crystal lies 64 meV per atom above another structure of this formula, one from our own calculations in space group R-3c."]}, "run_times": {"this_property": ["HSE06 single point with band energies (4 atoms, 108 k-points, bands at 2 k-points): 7 s on 16 vCPUs (Intel Xeon).", "r²SCAN single point with independent-particle optics (4 atoms, 196 k-points, 29 bands, k·p interpolation between the k-points): 11 s on 4 vCPUs (Intel Xeon).", "r²SCAN single point with independent-particle optics (4 atoms, 196 k-points, 1 k-point for the optics, 10 empty bands): 5 s on 4 vCPUs (Intel Xeon).", "Together these used 2.9 vCPU-minutes."]}}